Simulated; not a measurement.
{"formula": "InGa3As4", "space_group": "P-43m", "property": "vacancy", "of": {"defect": "As vacancy", "charge": 0}, "method": {"name": "r²SCAN+rVV10 supercell, relaxed in a fixed cell", "program": "dft", "known_error": "In 25 pure metals the vacancy's energy was 0.3 eV from the measured one on average and up to 1.1 eV off, and five vacancies other than O's in compounds with a gap were 0.2 to 1.1 eV too low; no alloy or metallic compound was checked, and of magnetic compounds only two oxides, whose O vacancies were 0.3 and 0.9 eV too high."}, "notes": ["It is in a supercell of 64 atoms that repeats every 11.5 Å.", "In the compound the chemical potential of As is at most its element's, and wherever it is lower, the vacancy costs less by as much.", "Only the neutral defect was calculated, though in a crystal with a gap a charged one may cost less."], "caution": "Some of these results are doubtful; see the notes after them.", "values": {"formation_energy_with_its_atom_put_in_its_element_eV": 3.11, "the_same_with_no_atom_moved_eV": 3.72, "element_as": "grey As (space group R-3m)", "change_of_net_moment_muB": null}, "structure": {"cell": {"a": 5.757}, "sites": [["In", "1a", 0, 0, 0], ["Ga", "3c", 0, 0.5, 0.5], ["As", "4e", 0.2596, 0.2596, 0.2596]], "relaxed_in": "r²SCAN+rVV10", "starting_structure": "an ordered model of a disordered alloy, made by putting other elements into a structure from the Materials Project or the Crystallography Open Database and relaxing it with the learned potential PET-OMat"}, "ground_state": {"method": "r²SCAN+rVV10", "program": "dft", "energy_above_hull_meV_per_atom": 20, "magnetic_order": "none"}, "notes_on_the_results": {"notes": ["In the unrelaxed cell, electrons or holes crowd the bands, for which our own rough estimate has taken 0.19 eV off. Without such corrections, relaxing gains 0.79 eV.", "Relaxing moves the nearest atoms: 3 Ga by between 0.16 Å inwards and 0.40 Å outwards; 1 In by 0.95 Å inwards. The distances that shorten by 0.4 Å or more, to under 3.6 Å, are 2 Ga–In from 4.07 to 3.02 Å.", "It has no moment in this cell, where both spins share an odd number of electrons equally, though a lone vacancy would have at least one unpaired. The crystal's gap in r²SCAN+rVV10 is 0.62 eV, and the vacancy leaves 1.0 electrons in it, about 0.4 eV above the valence band (from 0.3 to 0.8 eV in this cell).", "The final run's finer k-points raised the vacancy's energy by 0.11 eV, which is included. A learned potential (PET-OMat) gave DFT its first guess. It also pushed the atoms around this vacancy to look for other minima, and the lowest that it reached in that way led DFT to the form that counts. Such a search can miss a still lower one. Also relaxed: the same site from its first guess, 0.04 eV higher (its largest move is In's 1.01 Å, its shortest new contact is Ga–In at 3.21 Å and its highest filled level lies about 0.4 eV above the valence band).", "The remaining notes are on the crystal's structure and ground state.", "At its size, the gap in r²SCAN+rVV10 is typically 20 to 40% too narrow, by our tests, and can be under half the real one."]}, "run_times": {"this_property": ["The learned potential PET-OMat, relaxations of a supercell with a vacancy (63 atoms, 1 defect position): 35 s on 16 vCPUs (AMD EPYC).", "r²SCAN+rVV10 relaxation in a fixed cell, 6 runs (2×2×2 k-mesh): from 31 s (63 atoms, 4 steps) to 71 s (63 atoms, 5 steps) on 16 vCPUs (AMD EPYC), summing to 4.8 min.", "r²SCAN+rVV10 single point, 9 runs (63 atoms): from 20 s (2×2×2 k-mesh) to 2.0 min (32 k-points, spin-polarised) on 16 vCPUs (AMD EPYC), summing to 8.6 min.", "r²SCAN+rVV10 single point (8 atoms, 4×4×4 k-mesh): 10 s on 4 vCPUs (AMD EPYC).", "Together these used 3.7 vCPU-hours.", "Its runs, timed or not, include those on the perfect crystal, but not any shared ones behind its element's energy."]}}